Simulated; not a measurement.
{"formula": "Zr3GeAs2", "space_group": "Immm", "property": "electric field gradients and quadrupole couplings", "method": {"name": "r²SCAN", "program": "dft", "known_error": "In our tests on 74 crystals, 83 quadrupole couplings of various elements lay typically 10% from the measured ones, and within 25% four times in five, though small ones can be far off."}, "notes": ["The gradients are for atoms at rest. Vzz is the tensor's principal value of largest size. A coupling is the size of eQVzz/h, for the isotope's tabulated quadrupole moment Q (Stone, IAEA, INDC(NDS)-0833, 2021). A site's number counts its element's sites in the structure's order."], "caution": "Some of these results are doubtful; see the notes after them.", "structure": {"cell": {"a": 3.859, "b": 5.462, "c": 11.609}, "sites": [["Zr", "2a", 0, 0, 0], ["Zr", "4i", 0, 0, 0.3353], ["Ge", "2d", 0.5, 0, 0.5], ["As", "4j", 0.5, 0, 0.167]], "relaxed_in": "r²SCAN", "starting_structure": "a calculated one from the Alexandria database"}, "values": {"sites": {"Zr1": {"Vzz_1e21_V_per_m2": -2.6, "asymmetry": 0.01, "isotope": "91Zr", "quadrupole_coupling_size_MHz": 11.1, "highest_NQR_line_MHz": 3.33}, "Zr2": {"Vzz_1e21_V_per_m2": 1.31, "asymmetry": 0.07, "isotope": "91Zr", "quadrupole_coupling_size_MHz": 5.56, "highest_NQR_line_MHz": 1.67}, "Ge": {"Vzz_1e21_V_per_m2": 1.06, "asymmetry": 0.12, "isotope": "73Ge", "quadrupole_coupling_size_MHz": 5.02, "highest_NQR_line_MHz": 0.836}, "As": {"Vzz_1e21_V_per_m2": -0.7, "asymmetry": 0.08, "Vzz_axis": "along b (towards a neighbouring Zr)", "isotope": "75As", "quadrupole_coupling_size_MHz": 5.23, "highest_NQR_line_MHz": 2.62}}}, "ground_state": {"method": "r²SCAN", "program": "dft", "energy_above_hull_meV_per_atom": 30, "magnetic_order": "none"}, "notes_on_the_results": {"notes": ["By Löwdin's projections, As's p orbital along the axis of Vzz holds 1.31 electrons, and the two across it 1.31 each on average. These counts move charge from anions to cations, so they compare only between sites with like neighbours, and to about 0.03 electron. In our tests an imbalance of under 0.2 electron followed the gradient poorly.", "At Zr1, Zr2 and Ge, a coarser mesh of k-points may change the gradient by up to a quarter, or by 0.04 × 10²¹ V/m² where it is small."]}, "run_times": {"this_property": ["r²SCAN single point with electric field gradients (6 atoms, 3,087 k-points): 18 s on 16 vCPUs (AMD EPYC).", "r²SCAN single point with electric field gradients (6 atoms, 1,536 k-points): 34 s on 4 vCPUs (Intel Xeon).", "r²SCAN single point (6 atoms, 960 k-points): 31 s on 4 vCPUs (AMD EPYC).", "Together these used 9.1 vCPU-minutes."]}}